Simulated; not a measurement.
{"formula": "Al2HfO5", "space_group": "Cmcm", "property": "electronic permittivity and Born charges", "method": {"name": "HSE06 perturbation theory, with the ions held, on the structure from r²SCAN", "program": "dft", "known_error": "In our tests of HSE06 on 19 crystals without moments, the electronic permittivity was typically 2% from the measured one, and at worst 35% too low."}, "notes": ["The indices and the reflectance, at normal incidence, hold well below the gap and above the vibrations, and the polarisability is by Clausius and Mossotti's relation. A single permittivity is a mean over directions, and the single index and the reflectance follow from the mean electronic permittivity. The principal indices are listed lowest first, and the birefringence is their spread.", "Tensors have x along a and y in the plane of a and b, and a Born tensor is that of the atom at its site's listed position, with a row for each direction of the field. An element's sites are numbered in the structure's order.", "The structure's stability wasn't tested in HSE06.", "The values leave out spin–orbit coupling.", "The remaining notes are on the crystal's structure and ground state.", "The gap in r²SCAN is typically 20 to 30% too narrow, by our tests."], "values": {"electronic_permittivity": 3.22, "refractive_index": 1.79, "principal_refractive_indices": [1.767, 1.783, 1.833], "birefringence": 0.067, "reflectance_below_the_gap": 0.081, "electronic_polarisability_Å3_per_formula_unit": 8.97, "electronic_permittivity_tensor": [[3.18, 0, 0], [0, 3.12, 0], [0, 0, 3.36]], "born_charges_e": [{"site": "Al", "mean": 3.05, "tensor": [[2.86, 0, 0], [0, 3.07, 0.02], [0, -0.07, 3.22]]}, {"site": "Hf", "mean": 4.55, "tensor": [[4.56, 0, 0], [0, 4.06, 0], [0, 0, 5.02]]}, {"site": "O1", "mean": -2.28, "tensor": [[-3.44, 0, 0], [0, -1.4, 0], [0, 0, -2.0]]}, {"site": "O2", "mean": -2.11, "tensor": [[-1.14, 0, 0], [0, -2.62, -0.75], [0, -0.72, -2.58]]}, {"site": "O3", "mean": -2.07, "tensor": [[-2.29, 0, 0], [0, -1.78, 0.31], [0, 0.11, -2.15]]}]}, "structure": {"cell": {"a": 3.634, "b": 9.515, "c": 10.216}, "sites": [["Al", "8f", 0, 0.1368, 0.0474], ["Hf", "4c", 0, 0.8119, 0.25], ["O", "4c", 0, 0.2224, 0.25], ["O", "8f", 0, 0.0403, 0.6127], ["O", "8f", 0, 0.3102, 0.5618]], "relaxed_in": "r²SCAN", "starting_structure": "a calculated one from the Materials Project"}, "ground_state": {"method": "r²SCAN", "program": "dft", "energy_above_hull_meV_per_atom": 96, "magnetic_order": "none"}, "run_times": {"this_property": ["HSE06 single point (16 atoms, 16 k-points): 13 s on 16 vCPUs (AMD EPYC).", "HSE06 DFPT permittivity and Born charges with their ground state (16 atoms, 16 k-points): 2.9 min on 16 vCPUs (AMD EPYC).", "Together these used 50 vCPU-minutes."]}}